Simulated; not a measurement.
{"formula": "Cs3Rb3AlF8", "space_group": "R-3m", "property": "plasma frequency and Fermi velocity", "method": {"name": "r²SCAN", "program": "The DFT code and BoltzTraP2 26.3.1", "known_error": "In our tests on 28 metals, its plasma frequencies missed the measured ones by 13% in the median and were mostly too high, most of all in the magnets Fe and FeSn, at 1.7 and 2.6 times the measured."}, "notes": ["BoltzTraP2 interpolated the bands from 189 irreducible k-points. The sums over the Fermi surface are at 300 K, without spin–orbit coupling. The plasma frequency is Drude's, unscreened. All electrons are taken to have one mean free path λ, which isn't calculated. Correlations that make electrons heavier are left out.", "These are the figures of the magnetic order that is given, and can change much with that order.", "The remaining notes are on the crystal's structure and ground state.", "Without a U, r²SCAN can turn an insulating oxide or halide with moments into a metal.", "r²SCAN can give a metal moments that are too large, or that the real one lacks, and can choose the wrong order."], "caution": "The crystal's structure or ground state is in some doubt; see the notes after the results.", "values": {"plasma_frequency_eV": 0.81, "rms_fermi_velocity_1e5_m_per_s": 2.28, "resistivity_times_mean_free_path_1e-16_ohm_m2": 189, "lowest_plasma_frequency_eV": 0.67, "highest_plasma_frequency_eV": 0.87, "resistivity_times_mean_free_path_along_best_axis_1e-16_ohm_m2": 161, "resistivity_times_mean_free_path_along_worst_axis_1e-16_ohm_m2": 292, "spin_polarisation_of_current_percent": -6}, "structure": {"cell": {"a": 7.927, "c": 20.193}, "sites": [["Cs", "9d", 0.5, 0, 0.5], ["Rb", "9e", 0.5, 0, 0], ["Al", "3a", 0, 0, 0], ["F", "6c", 0, 0, 0.2572], ["F", "18h", 0.1093, 0.8907, 0.052]], "relaxed_in": "r²SCAN", "starting_structure": "a calculated one from the Alexandria database"}, "ground_state": {"method": "r²SCAN", "program": "dft", "energy_above_hull_meV_per_atom": 49, "magnetic_order": "ferromagnetic", "kind_of_order_is_decided_in_this_method": false}, "notes_on_the_results": {"notes": ["The plasma frequency is 0.87 eV in the ab plane and 0.67 along c, with a root mean square of 0.81.", "The resistivity times λ is 161 × 10⁻¹⁶ Ω m² in the ab plane and 292 along c, with a harmonic mean of 189.", "The mean plasma frequency is 0.56 eV for the majority spin and 0.59 eV for the minority spin, which add in squares. In these sums the two spins have 0.09 and 0.03 states per eV and atom, with root-mean-square velocities of 1.78 and 3.49 × 10⁵ m/s. With one relaxation time, the current's spin polarisation is 6%, in favour of the minority spin.", "The remaining notes are on the crystal's structure and ground state.", "The magnetic order is undecided, since no order with opposed spins was tried.", "The ground state's Fermi level lies about 1.1 eV above a gap of about 4.7 eV, with 1 electron between them for every 15 atoms."]}, "run_times": {"this_property": ["r²SCAN single point with band energies, 5 runs (15 atoms, 320 k-points, spin-polarised): from 19 s (bands at 32 k-points) to 66 s (bands at 320 k-points) on 16 vCPUs (Intel Xeon), summing to 3.9 min.", "BoltzTraP2, band interpolation and Boltzmann transport, 3 runs (15 atoms, 2 bands): from 3 s (32 irreducible k-points) to 3 s (189 irreducible k-points) on 4 vCPUs (AMD EPYC), summing to 9 s.", "Together these used 62 vCPU-minutes."]}}